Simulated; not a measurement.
{"property": "adsorption energy", "adsorbate": "SiH3(NMe2)", "adsorbate_name": "(dimethylamino)silane", "adsorbate_formula": "C2H9NSi", "surface": "bare tetragonal W₂N(001), of the β-Mo₂N type", "series": ["Adsorption of SiH3(NMe2) on the bare (100) faces of cubic nitrides and carbides, changing the compound"], "definition": "The energy of the slab with one adsorbate, less those of the relaxed clean slab and the free adsorbate, so that a negative one means binding. It has no zero-point, thermal or spin–orbit term.", "method": "Plane-wave PAW DFT, with a dipole correction and Gaussian smearing of 0.2 eV, extrapolated to none. r²SCAN+rVV10 relaxed the slabs at a cutoff of 570 eV with a shifted 2×2 mesh, and their energies are single points with a Γ-centred 3×3 mesh. rev-vdW-DF2 and vdW-DF2 each relaxed the lowest structure and its references again, with no search of its own (so a looser form may be lower in it) and with the slab scaled to its own lattice, at 510 eV (570 for vdW-DF2). The free adsorbate is in a box, at Γ with 0.01 eV of smearing, relaxed from a conformer that the learned potential OrbMol chose. The DFT code's cutoffs are the middle of a smooth edge, and its single points have its search for lower electronic states. The slab's runs have no spin.", "slab": "The slab was cut from the bulk crystal, with 4 atomic layers. The lowest 2 are held at the bulk's places. The best arrangements from annealing with the learned potential PET-MAD-S were at most 0.01 eV lower in DFT. Its cell has 64 W and 32 N, and one adsorbate on one side, which is 0.68 per nm².", "search": "The learned potential PET-MAD with D3 and another learned potential proposed poses from 240 starts and 48 further moves. DFT took a few steps in 13 trials, and went on to relax 5. The search was for the whole molecule, and didn't look for its reactions, whose products may lie much lower. Starts were put in contact, so a barrier may lie between the gas and a structure here.", "known_errors": "Against 5 measured energies of small molecules on RuO₂, IrO₂ and TiN, r²SCAN+rVV10 failed our check. It missed them by 0.47 eV on average (41% of their mean), mostly binding too strongly. The other methods' errors in the energies were 31% in rev-vdW-DF2, 17% in vdW-DF2 and 36% in RPBE. None of those adsorbates had Si. Against the RPA on its own structures, on Cu, Ru, Mo and TiN, r²SCAN+rVV10 bound molecules more strongly by 0.42 eV on average (44%, in 38 cases), and atoms and radicals by 0.45 eV (12%, in 17). rev-vdW-DF2 did so by 21% and 13%. In 70 random cases, two searches that were at least as thorough as this one differed by over 0.05 eV in five (by up to 1.2 eV, or about 50%), and in a sixth only one of them found a minimum with the molecule whole. So a lower structure is missed in a few per cent or more. In 25 cases, 1.3 to 2 times the area moved the energy by 0.02 eV on average (1%), and 0.19 at most. On ten metallic faces two more held layers moved CO's and O's energies by 0.06 eV on average (2%), and by 0.13 at most.", "notes": ["This ordered crystal is a model of the cubic phase, whose N atoms are disordered.", "The energies here count from a higher, metastable form."], "doubts": ["Some of these results are doubtful; see the notes after them."], "adsorption_energy_eV": {"r²SCAN+rVV10": -2.82, "rev-vdW-DF2": null, "vdW-DF2": null}, "why_null": {"rev-vdW-DF2": "It didn't keep this form in that functional. It is split into C2H7NSi (bonded to the surface's N and W) and 2 × H (bonded to the surface's W). Within the adsorbate 2 Si–H bonds opened.", "vdW-DF2": "It didn't keep this form in that functional. It is split into C2H7NSi (bonded to the surface's W) and 2 × H (bonded to the surface's W). Within the adsorbate 2 Si–H bonds opened."}, "lower_product_from_another_start": {"about": "So in r²SCAN+rVV10 the whole adsorbate is at best metastable. The barrier to this wasn't calculated and may be high, and other products may lie lower.", "binding": "It is split into C2H6NSi (bonded to the surface's W) and 3 × H (bonded to the surface's W). Within the adsorbate 3 Si–H bonds opened.", "energy_from_the_same_zero_eV": {"r²SCAN+rVV10": -4.39, "rev-vdW-DF2": -3.87, "vdW-DF2": -2.78}}, "in_r²SCAN+rVV10": {"geometry": {"about": "A bond here is a distance within 0.4 Å of the sum of two covalent radii, or 0.3 Å with H.", "binding": "Its Si is bonded to 1 N and 1 W of the surface; its N is bonded to 1 W of the surface; 2 of its H are each bonded to 1 W of the surface.", "bonds_to_the_surface": {"adsorbate Si (which had bonds to 3 H and 1 N) to surface W (which had 2 N among its neighbours)": {"ang": [2.61], "bond_index_ICOBI": [0.58]}, "adsorbate N (which had bonds to 2 C and 1 Si) to surface W (which had 2 N among its neighbours)": {"ang": [2.25], "bond_index_ICOBI": [0.45]}, "adsorbate H (which had bonds to 1 Si) to surface W (which had 3 N among its neighbours)": {"ang": [1.85, 1.85], "bond_index_ICOBI": [0.38, 0.38]}, "adsorbate Si (which had bonds to 3 H and 1 N) to surface N (which had bonds to 5 W)": {"ang": [2.03], "bond_index_ICOBI": [0.31]}}, "height_of_its_lowest_Si_over_the_outermost_N_and_W_ang": 1.78, "its_most_changed_bonds_free_and_adsorbed_ang": {"Si–H": [[1.483, 1.784], [1.483, 1.784], [1.496, 1.511]], "Si–N": [[1.717, 1.985]], "C–N": [[1.45, 1.484], [1.45, 1.483]]}, "angles_free_and_adsorbed_deg": {"at its bonded N": [[112.9, 120.3, 120.3], [103.9, 112.4, 112.5]]}, "largest_move_in_the_slab_but_for_H_ang": {"N": 0.35}, "shortest_distance_to_its_periodic_images_ang": 7.82}, "parts_of_the_energy_eV": {"straining_the_slab": 0.44, "straining_the_adsorbate": 3.75, "joining_the_two_in_those_shapes": -7.01}, "rVV10's_term_within_the_whole_eV": -0.6, "bader_charges_e": {"net_on_the_adsorbate's_atoms": -0.5, "at_its_closest_bonds_before_and_after": {"adsorbate N (which had bonds to 2 C and 1 Si)": [-1.54, -1.34], "surface W (which had 2 N among its neighbours)": [0.65, 0.66], "adsorbate H (which had bonds to 1 Si)": [-0.7, -0.59], "surface W (which had 3 N among its neighbours)": [1.0, 1.08]}}, "dipole_of_the_free_adsorbate_debye": 1.03, "work_function_clean_and_covered_eV": [3.88, 3.73], "d_band_centre_of_the_clean_site_from_the_fermi_level_eV": {"W": -0.26}, "other_relaxed_structures": [{"binding": "Its Si is bonded to 2 W of the surface; 4 of its H are each bonded to 1 W of the surface.", "closest_bonds": ["adsorbate Si (which had bonds to 3 H and 1 N) to surface W (which had 3 N among its neighbours), 2.52 Å", "adsorbate H (which had bonds to 1 Si) to surface W (which had 3 N among its neighbours), 1.81 Å"], "energy_from_the_same_zero_eV": -2.8}, {"binding": "Its Si is bonded to 2 W of the surface; 2 of its H are each bonded to 1 W of the surface; its N is bonded to 1 W of the surface.", "closest_bonds": ["adsorbate Si (which had bonds to 3 H and 1 N) to surface W (which had 2 N among its neighbours), 2.46 Å", "adsorbate H (which had bonds to 1 Si) to surface W (which had 2 N among its neighbours), 1.79 Å"], "energy_from_the_same_zero_eV": -2.77}], "structure": {"about": "In Å, from the slab's nearest atom, with z along the outward normal.", "cell_ang": [[12.103, 0.0, 0.0], [0.0, 12.103, 0.0], [0.0, 0.0, 27.0]], "adsorbate": ["Si 1.81 1.41 1.86", "H 2.87 2.84 1.78", "H 0.38 0.34 1.78", "H 1.98 1.24 3.36", "C -0.77 2.33 2.80", "N 0.41 2.80 2.04", "C 0.89 3.98 2.80", "H -1.49 3.15 2.89", "H -0.46 2.03 3.81", "H -1.24 1.49 2.31", "H 0.07 4.71 2.89", "H 1.19 3.68 3.81", "H 1.73 4.46 2.31"], "nearest_atoms_of_the_slab": ["W 0.00 0.00 0.00", "W 3.22 3.22 0.00", "N 1.51 1.71 -0.12", "W 0.05 3.17 -0.15", "W 3.02 0.20 -0.11", "N 4.64 4.75 0.27", "N -1.53 -1.42 0.27", "N -1.50 4.71 0.23", "W -2.99 3.20 -0.05", "W 0.02 6.21 -0.05", "W 3.07 6.24 -0.14", "W -3.03 0.15 -0.14", "W 6.13 3.17 -0.14", "W 0.04 -2.92 -0.14", "N 3.05 3.17 -2.07", "N 0.05 0.16 -2.07", "N 1.56 7.72 0.23", "N -4.50 1.66 0.23"]}}, "orbital_levels_from_the_vacuum_eV": {"about": "An empty level within 1.2 eV of the vacuum is left out.", "r²SCAN+rVV10": {"free_adsorbate": {"highest_filled": -5.36}}}, "notes_on_the_results": {"doubts": ["It counts as whole, but has 2 Si–H bonds stretched by over 18%, and so has gone part of the way to a reaction."]}, "runs_below": "They are those on the slab with its adsorbate, and any that ran out of memory. The references' had like inputs, and are left out with their warnings. The first steps were stopped after six on purpose, which the DFT code can call a failure.", "run_times": ["relaxations with a learned potential, and not DFT (109 atoms): 39 s on one shared H100.", "search for poses with the learned potential PET-MAD-S 1.6.0 and D3 (109 atoms): 1,571 s on 16 vCPUs (AMD EPYC).", "r²SCAN+rVV10 first steps from several poses in the DFT code, 4 runs (109 atoms): 584 to 1,769 s each on 8 vCPUs (AMD EPYC, Intel Xeon).", "r²SCAN+rVV10 relaxation, 5 runs (109 atoms): 438 to 971 s each on 8 vCPUs (AMD EPYC, Intel Xeon).", "r²SCAN+rVV10 single point, 5 runs (109 atoms): 296 to 1,051 s each on 16 vCPUs (AMD EPYC, Intel Xeon).", "rev-vdW-DF2 relaxation, 2 runs (109 atoms): 542 to 1,100 s each on 8 vCPUs (Intel Xeon).", "rev-vdW-DF2 single point, 2 runs (109 atoms): 90 to 109 s each on 16 vCPUs (AMD EPYC).", "vdW-DF2 relaxation, 2 runs (109 atoms): 975 to 1,424 s each on 8 vCPUs (Intel Xeon).", "vdW-DF2 single point, 2 runs (109 atoms): 124 to 167 s each on 16 vCPUs (AMD EPYC, Intel Xeon)."]}